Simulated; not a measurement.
{"formula": "Cs2KCo(CN)6", "space_group": "P2_1/c", "property": "band gap under pressure", "method": {"name": "r²SCAN, from cells of slightly less and more volume with the shape and atoms relaxed, at 0 K", "program": "dft", "known_error": "In our tests of r²SCAN on nine mostly stiff crystals without moments, the gap's dE/d ln V was on average 1.0 eV from the measured one and its dE/dP 7 meV per GPa, though a soft crystal's error per GPa can be many times that."}, "notes": ["The remaining notes are on the crystal's structure and ground state.", "The gap in r²SCAN is typically 20 to 30% too narrow, by our tests.", "r²SCAN puts the magnetic metals Cr, Fe and Co too low in energy beside many of their compounds, so this crystal's energy above the hull may be too high."], "caution": "Some of these results are doubtful; see the notes after them.", "values": {"gap_slope_with_pressure_meV_per_GPa": 50.4, "gap_slope_with_log_volume_eV": -0.86, "least_direct_gap_slope_with_log_volume_eV": -0.86, "hydrostatic_bulk_modulus_GPa": 17.1}, "structure": {"cell": {"a": 7.655, "b": 8.116, "c": 13.365, "beta": 124.32}, "sites": [["Cs", "4e", 0.2251, 0.0698, 0.7482], ["K", "2a", 0, 0, 0], ["Co", "2d", 0.5, 0, 0.5], ["C", "4e", 0.2693, 0.1263, 0.4686], ["C", "4e", 0.3362, 0.6918, 0.9597], ["C", "4e", 0.4099, 0.0225, 0.3382], ["N", "4e", 0.1236, 0.2035, 0.4469], ["N", "4e", 0.2325, 0.6903, 0.4335], ["N", "4e", 0.355, 0.0398, 0.2381]], "relaxed_in": "r²SCAN", "starting_structure": "a calculated one from the Materials Project"}, "ground_state": {"method": "r²SCAN", "program": "dft", "energy_above_hull_meV_per_atom": 25, "band_gap_eV": 4.89, "magnetic_order": "none"}, "notes_on_the_results": {"notes": ["With 2% less and more volume (steps of 0.02 in ln V), and the shape and atoms relaxed, the pressure changes by +0.36 and −0.33 GPa, which is a bulk modulus of 17.1 GPa. Each 1% of volume changes a by 0.46%, b by 0.19% and c by 0.45%, and the angles too.", "The r²SCAN gap changes by +17 meV when squeezed and by −17 meV when stretched, so dE/d ln V is −0.86 eV and dE/dP is 50.4 meV per GPa.", "The gap stays direct, so the least direct gap has nearly the same slope.", "A slope of under 1 eV in the volume is within the method's error, so even its sign is unsure."]}, "run_times": {"this_property": ["r²SCAN relaxation in a fixed cell, 9 runs (32 atoms, 60 k-points): from 21 s (3 steps) to 37 s (4 steps) on 16 vCPUs (AMD EPYC), summing to 4.4 min.", "r²SCAN single point with band energies, 3 runs (32 atoms, 18 k-points, bands at 48 k-points): 17 to 20 s each on 16 vCPUs (AMD EPYC), summing to 56 s.", "Together these used 85 vCPU-minutes."]}}